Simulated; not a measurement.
{"formula": "Y2Pt4SnSi3", "space_group": "P-4m2", "property": "Bader charges", "method": {"name": "r²SCAN, with Bader's analysis of the density", "program": "our DFT code", "known_error": "In our tests on over 100 crystals, our DFT code's and VASP's mean charges of an element differed by 0.01 e in the median, and by about 0.3 e at most, in perchlorates, where our DFT code's match a calculation with all the electrons."}, "notes": ["Sites are numbered by element in the order of the structure's list, and are given only where an element's atoms differ by 0.05 e or more.", "A Bader charge is not an oxidation state: in a salt it's usually smaller, and in an alloy it also counts how the atoms share the space.", "Our own script averages the atoms' charges, and gives any maximum of the density on a bond between two like atoms of a non-metal or metalloid to those atoms.", "Electrons between the atoms, as in an electride, count as an atom's unless the density has a maximum there.", "The values leave out spin–orbit coupling."], "structure": {"cell": {"a": 4.159, "c": 10.524}, "sites": [["Y", "2g", 0, 0.5, 0.2354], ["Pt", "1a", 0, 0, 0], ["Pt", "1b", 0.5, 0.5, 0], ["Pt", "2g", 0, 0.5, 0.6502], ["Sn", "1c", 0.5, 0.5, 0.5], ["Si", "1d", 0, 0, 0.5], ["Si", "2g", 0, 0.5, 0.873]], "relaxed_in": "r²SCAN", "starting_structure": "a calculated one from the Alexandria database"}, "values": {"mean_charges_e": {"Y": 1.83, "Pt": -1.61, "Sn": 0.66, "Si": 0.71}, "charges_of_unlike_sites_e": {"Pt1": -1.36, "Pt2": -1.36, "Pt3": -1.87, "Si1": 0.29, "Si2": 0.92}, "mean_basin_volumes_Å3": {"Y": 15.1, "Pt": 23.8, "Sn": 17.6, "Si": 13.0}}, "ground_state": {"method": "r²SCAN", "program": "our DFT code", "energy_above_hull_meV_per_atom": 67, "magnetic_order": "none"}, "run_times": {"this_property": ["Our DFT code, r²SCAN single point with Bader charges (10 atoms, 486 k-points): 43 s on 4 vCPUs (AMD EPYC)."]}}